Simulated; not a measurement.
{"formula": "CeMnSi2", "space_group": "Cmcm", "property": "optical response and colour of a metal", "method": {"name": "r²SCAN", "program": "dft", "known_error": "In our tests on 21 metals, its reflectance near 633 nm missed the measured one by 4 percentage points in the median, but by 19 to 28 in copper, TiN and AuAl₂, and in an earlier test by 38 in VN."}, "notes": ["The spectrum is that of independent particles, without local fields or spin–orbit coupling. The free electrons' damping isn't calculated, but taken as 0.1 eV. The transitions between bands are smeared by 0.1 eV, and their lifetimes, which would smooth peaks and dips, are left out.", "A reflectance is a flat surface's at normal incidence, and the colour is that of its mirror reflection in daylight. They and ε are means over polarisations. The film is free-standing and has that mean ε, and the sunlight is AM1.5G. The sphere is far smaller than the wavelength, and a value for a range is a mean over photon energy.", "These are the figures of the magnetic order that is given, and can change much with that order. The plasma energy and colour can be far off if the moments are false. Correlation, which makes the electrons of a narrow f band heavier, is left out, so the real plasma energies are probably lower. r²SCAN misplaces the f levels of Ce, so the transitions from or to them are unreliable.", "The lowest plasmon is taken as the first energy at which ε₁ rises through zero with an ε₂ under 2, or under 5 if that zero is sharp. The strongest peak of energy loss can lie far higher. Over 8 eV ε₁ often grazes zero, so the plasmon can be many eV wide, and another zero could have counted. Its energy hasn't been tested against measurement.", "The remaining notes are on the crystal's structure and ground state.", "r²SCAN leaves the 4f electron of trivalent Ce at the Fermi level, which can make an insulator a metal. A partly filled 4f shell has several states in r²SCAN, and a calculation can end in one that is up to 0.1 eV per atom above the lowest.", "r²SCAN can give a metal moments that are too large, or that the real one lacks, and can choose the wrong order."], "values": {"unscreened_plasma_energy_of_free_electrons_eV": 1.68, "least_unscreened_plasma_energy_over_polarisations_eV": 1.37, "polarisation_of_plasmon_and_onset": "along a", "lowest_plasmon_eV": 15.8, "interband_onset_eV": null, "reflectance_percent": {"450 nm": 49, "550 nm": 49, "633 nm": 48, "650 nm": 48}, "permittivity_at_633_nm": {"ε1": 6.6, "ε2": 19}, "interband_ε2": {"0.5 eV": 61, "0.75 eV": 44, "1 eV": 35, "1.25 eV": 26, "1.5 eV": 23, "2 eV": 19, "3 eV": 16, "5 eV": 9.9}, "colour_CIELAB": {"L*": 76, "a*": 0, "b*": 1, "C*": 1}, "sunlight_absorbed_by_an_opaque_piece_percent": 47, "daylight_through_a_10_nm_film_percent": 24, "width_of_hyperbolic_range_eV": 0.0, "absorption_of_a_small_sphere_in_water_um2_per_um3": {"400 to 700 nm": 13, "700 to 1350 nm": 5.3}, "mean_interband_ε2_from_800_to_2500_nm": 35}, "structure": {"cell": {"a": 4.15, "b": 17.548, "c": 4.099}, "sites": [["Ce", "4c", 0, 0.0989, 0.25], ["Mn", "4c", 0, 0.7503, 0.25], ["Si", "4c", 0, 0.329, 0.25], ["Si", "4c", 0, 0.4668, 0.25]], "relaxed_in": "r²SCAN", "starting_structure": "a measured one from the Crystallography Open Database"}, "ground_state": {"method": "r²SCAN", "program": "dft", "energy_above_hull_meV_per_atom": 0, "magnetic_order": "antiferromagnetic"}, "notes_on_the_results": {"notes": ["The free electrons' plasma energy is 1.68 eV (1.9 along a, 1.4 along b and 1.7 along c). The plasmon is given for light polarised along a, where the crystal conducts best. That polarisation's ε₁ first rises through zero at 0.35 eV, but with an ε₂ of 61 that is too damped to count as a plasmon. The lowest zero that is sharp, or has little loss, is the plasmon at 15.80 eV.", "For light polarised along a, the ε₂ of the transitions between bands is already over 1 at 0.3 eV, the lowest energy that is looked at, so no onset is given. A clear window, in which it stays under 1 just above the plasmon, is looked for only where the plasmon lies under 5 eV.", "The absorption of a small sphere of it in water has no strong, clear peak between 0.5 and 5 eV, but rises to 51 μm² per μm³ by 5 eV. The sphere's plasmon needs ε₁ near −3.5 and a small ε₂.", "From 2.79 eV to 3.83 eV, ε₁ is negative for one polarisation and positive for another, and that is the widest of several such stretches. But to count as hyperbolic it has to be larger in size than ε₂ in both, and no such range is 0.05 eV wide. Within that stretch it comes nearest at 3.44 eV, where ε is 2.3 + 12i along a, −1.5 + 14i along b and −0.98 + 11i along c."]}, "run_times": {"this_property": ["r²SCAN single point with independent-particle optics (8 atoms, 576 k-points, 78 empty bands, spin-polarised): 21 min on 16 vCPUs (AMD EPYC)."]}}